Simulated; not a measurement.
{"formula": "TiPd12Sn3", "space_group": "P4/mmm", "property": "orbital make-up of the electronic states", "method": {"name": "r²SCAN, with Löwdin's projections of the states", "program": "our DFT code", "known_error": "In our tests on 61 crystals, our DFT code and VASP agreed within 0.05 eV on a centre and 1 point on a share nine times in ten, but another choice of orbitals often changes a share by 10 to 60% of itself, and typically moves a centre by 0.1 eV, or by 0.3 for an early metal's d and 0.7 for a metal's p."}, "notes": ["Our DFT code projects the states on free atoms' orbitals, made orthogonal by Löwdin's method, and our own script averages over energy, so counts and shares are approximate.", "A shell's centre is the mean energy of the middle 80% of its filled states, over all its element's atoms, and its marks are the means around their 10% and 90% points. Its count includes its share of the bonds, so a formally empty shell has one too.", "Energies are from the Fermi level, and states are counted down to −12 eV, or −17 for Ti 3d, Sn 5s and Sn 5p. A shell may have gaps between its marks, so its centre is a mean and needn't be a level. Weight in a distant band can pull a mark far out, and the centre too.", "Densities of states are of both spins, and are converged to about 5%, except beside narrow peaks and in dips. Those at the Fermi level are averaged over about 0.1 eV, so beside a steep edge they take in its tail.", "The rest of the states lies in shells that aren't named, such as most elements' outer s, or in no orbital, as between the atoms. Most metals' empty p shells aren't projected on, so their neighbours' counts and shares take in part of that weight.", "These states are calculated without spin–orbit coupling, which would split Sn 5p."], "structure": {"cell": {"a": 3.976, "c": 15.886}, "sites": [["Ti", "1a", 0, 0, 0], ["Pd", "1c", 0.5, 0.5, 0], ["Pd", "1d", 0.5, 0.5, 0.5], ["Pd", "2h", 0.5, 0.5, 0.246], ["Pd", "4i", 0, 0.5, 0.1179], ["Pd", "4i", 0, 0.5, 0.373], ["Sn", "1b", 0, 0, 0.5], ["Sn", "2g", 0, 0, 0.2473]], "relaxed_in": "r²SCAN", "starting_structure": "a calculated one from the Alexandria database"}, "values": {"filled_shells": {"Ti 3d": {"electrons_per_atom": 2.6, "centre_eV": -2.67, "lower_mark_eV": -5.0, "upper_mark_eV": -0.7}, "Pd 4d": {"electrons_per_atom": 9.3, "centre_eV": -3.02, "lower_mark_eV": -4.9, "upper_mark_eV": -1.2}, "Sn 5s": {"electrons_per_atom": 1.4, "centre_eV": -7.74, "lower_mark_eV": -9.7, "upper_mark_eV": -1.2}, "Sn 5p": {"electrons_per_atom": 2.4, "centre_eV": -4.42, "lower_mark_eV": -6.0, "upper_mark_eV": -1.5}}, "states_at_the_fermi_level_per_eV_per_atom": 0.23, "mean_states_per_eV_per_atom_in_ranges_from_the_fermi_level": {"−1.5 to 0 eV": 0.83, "−0.3 to 0 eV": 0.22, "0 to 0.3 eV": 0.19, "0 to 1.5 eV": 0.58}, "shares_at_the_fermi_level_percent": {"Pd 4d": 38, "Sn 5p": 24, "Ti 3d": 14, "Sn 5s": 4, "the rest": 20}, "states_at_the_fermi_level_per_eV_per_atom_of_its_element": {"Ti 3d": 0.52, "Pd 4d": 0.12, "Sn 5s": 0.045, "Sn 5p": 0.3}}, "ground_state": {"method": "r²SCAN", "program": "our DFT code", "energy_above_hull_meV_per_atom": 0, "magnetic_order": "none"}, "notes_on_the_results": {"notes": ["Within 1.5 eV of the Fermi level the density of states, per eV and atom and averaged over about 0.1 eV, is highest (1.68) at the lower end of that range. Within 1.5 eV of the Fermi level it is lowest (0.16) at +0.25 eV."]}, "run_times": {"this_property": ["Our DFT code, r²SCAN single point with density of states (16 atoms, 243 k-points, 1,445-point k-mesh for the density of states): 33 s on 16 vCPUs (AMD EPYC)."]}}